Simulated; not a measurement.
{"formula": "Zn2MnO3", "space_group": "Cc", "property": "effective masses", "method": {"name": "r²SCAN+U without spin–orbit coupling or phonons, as the bare bands' conductivity masses, averaged over each edge's carriers at 300 K", "program": "The DFT code and BoltzTraP2 26.3.1", "known_error": "We have no test on magnets, whose masses depend strongly on the functional and the U."}, "notes": ["A carrier's mass is the harmonic mean over directions.", "The distance to the next band is the least at one k-point, among the states within 0.1 eV of the edge.", "The moments are held in their order, which a real crystal may have lost at 300 K. Another order, even of nearly the same energy, can halve or double a heavy mass.", "These masses can depend strongly on the U, and with the same U two codes differed by a quarter in one of our tests. Real carriers in such a crystal may hop as small polarons, which are left out.", "The remaining notes are on the crystal's structure and ground state.", "In our tests on oxides of divalent Mn or Ni, the gap in r²SCAN with a U was mostly too narrow, by up to 1.8 eV.", "r²SCAN+U can choose the wrong magnetic order, or give one to a crystal that really has none."], "caution": "Some of these results are doubtful; see the notes after them.", "values": {"electron_mass_mₑ": 0.24, "electron_masses_by_direction_mₑ": {"normal to the bc plane": 0.24, "along b": 0.24, "along c": 0.25}, "electron_density_of_states_mass_mₑ": 0.23, "effective_density_of_conduction_states_at_300_K_per_cm3": 2.8e+18, "conduction_bottom_at": "Γ", "distance_to_the_next_conduction_band_of_its_spin_eV": 4.01, "hole_mass_mₑ": 2.1, "hole_masses_by_direction_mₑ": {"at 6° from the normal to the bc plane": 1.1, "along b": 2.8, "at 6° from c": 6.3}, "hole_density_of_states_mass_mₑ": 2.8, "effective_density_of_valence_states_at_300_K_per_cm3": 1.1e+20, "valence_top_at": "Γ", "distance_to_the_next_valence_band_of_its_spin_eV": 0.0}, "structure": {"cell": {"a": 5.656, "b": 9.817, "c": 5.626, "beta": 109.21}, "sites": [["Zn", "4a", 0.0001, 0.0839, -0.0004], ["Zn", "4a", 0, 0.247, 0.5], ["Mn", "4a", 0.0005, 0.4172, 0.9979], ["O", "4a", 0.115, 0.0819, 0.371], ["O", "4a", 0.13, 0.2447, 0.8721], ["O", "4a", 0.1317, 0.4099, 0.3817]], "relaxed_in": "r²SCAN+U (U = 1.7 eV on Mn)", "starting_structure": "a calculated one from the Alexandria database"}, "ground_state": {"method": "r²SCAN+U", "program": "dft", "energy_above_hull_meV_per_atom": 19, "magnetic_order": "antiferromagnetic"}, "notes_on_the_results": {"notes": ["The gap of these bands, 0.84 eV, is well under HSE06's, 1.86, so a light band's mass is probably too light."]}, "run_times": {"this_property": ["r²SCAN+U single point with band energies, 5 runs (12 atoms, 294 k-points, spin-polarised): from 40 s (bands at 270 k-points) to 1.7 min (bands at 294 k-points) on 16 vCPUs, summing to 4.7 min.", "BoltzTraP2, band interpolation and Boltzmann transport (12 atoms, 8 bands, 718 irreducible k-points): 15 s on 4 vCPUs (Intel Xeon).", "Together these used 76 vCPU-minutes."]}}